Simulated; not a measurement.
{"formula": "CaRuO4", "space_group": "I4_1/amd", "property": "effective masses", "method": {"name": "r²SCAN without spin–orbit coupling or phonons, as the bare bands' conductivity masses, averaged over each edge's carriers at 300 K", "program": "The DFT code and BoltzTraP2 26.3.1", "known_error": "We have no test on magnets or on bands as narrow as its electrons' and holes', whose masses depend strongly on the functional, and whose real carriers often hop as small polarons."}, "notes": ["A carrier's mass is the harmonic mean over directions.", "The distance to the next band is the least at one k-point, among the states within 0.1 eV of the edge.", "The moments are held in their order, which a real crystal may have lost at 300 K. Another order, even of nearly the same energy, can halve or double a heavy mass.", "Coordinates of k are in the reciprocal axes of the conventional cell.", "The remaining notes are on the crystal's structure and ground state.", "r²SCAN can choose the wrong magnetic order, or give one to a crystal that really has none."], "caution": "Some of these results are doubtful; see the notes after them.", "structure": {"origin_choice": 2, "cell": {"a": 7.367, "c": 6.514}, "sites": [["Ca", "4a", 0, 0.75, 0.125], ["Ru", "4b", 0, 0.25, 0.375], ["O", "16h", 0, 0.0651, 0.2021]], "relaxed_in": "r²SCAN", "starting_structure": "a calculated one from the Alexandria database"}, "values": {"electron_mass_mₑ": 9.1, "electron_masses_by_direction_mₑ": {"in the ab plane": 11, "along c": 6.4}, "electron_density_of_states_mass_mₑ": 11, "effective_density_of_conduction_states_at_300_K_per_cm3": 9.4e+20, "conduction_bottom_at": "Γ", "distance_to_the_next_conduction_band_of_its_spin_eV": 0.02, "hole_mass_mₑ": 4.8, "hole_masses_by_direction_mₑ": {"in the ab plane": 4.6, "along c": 5.1}, "hole_density_of_states_mass_mₑ": 4.3, "effective_density_of_valence_states_at_300_K_per_cm3": 2.2e+20, "valence_top_at": "zone-boundary point k = (1, 0, 0)", "distance_to_the_next_valence_band_of_its_spin_eV": 0.08}, "ground_state": {"method": "r²SCAN", "program": "dft", "energy_above_hull_meV_per_atom": 57, "magnetic_order": "antiferromagnetic"}, "notes_on_the_results": {"notes": ["The gap of these bands, 1.16 eV, is well under HSE06's, 2.42, so their edges may be other states than the real ones, or have other shapes.", "The remaining notes are on the crystal's structure and ground state.", "Another structure of this formula, one from OQMD in space group Pbcn, lies 53 meV per atom below the crystal.", "Without a U, the gap in r²SCAN of a compound with moments on an open d shell can be several times too narrow.", "The ground state leaves out spin–orbit coupling, which is strong on Ru, and can change or remove the moments, and with them the order and any gap."]}, "run_times": {"this_property": ["r²SCAN single point with band energies, 4 runs (12 atoms, 6×6×6 k-mesh, spin-polarised): from 13 s (bands at 40 k-points) to 39 s (bands at 320 k-points) on 16 vCPUs (AMD EPYC), summing to 2.0 min.", "r²SCAN single point with band energies (12 atoms, 6×6×6 k-mesh, bands at 12 k-points, spin-polarised): 28 s on 4 vCPUs (AMD EPYC).", "BoltzTraP2, band interpolation and Boltzmann transport (12 atoms, 10 bands, 217 irreducible k-points): 8 s on 4 vCPUs (Intel Xeon).", "Together these used 35 vCPU-minutes."]}}